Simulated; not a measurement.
{"title": "Dissociative adsorption, on bare Ir(111): H₂O dissociates at a bond to H", "sort": "dissociative adsorption", "process": "Steps of this sort occur in chemical vapour and atomic layer deposition. These molecules and this surface are one of many combinations that were calculated for comparison, and need not be a working process.", "equation": "H₂O → OH* + H*", "notation": "A star marks what is bound to the surface.", "surface": "bare Ir(111)", "molecules": ["H₂O, water"], "series": [{"series": "on several surfaces: H₂O dissociates at a bond to H", "what_changes": "the surface", "here": "bare Ir(111)"}, {"series": "on bare Ir(111): HY dissociates at a bond to H", "what_changes": "the molecule HY", "here": "H₂O"}], "method": {"slab": "The slab was cut from the bulk crystal, with 4 atomic layers. The lowest 2 are held at the bulk's places. The cell has r²SCAN+rVV10's own lattice constants. For this record DFT relaxed all but the 32 held atoms of the slab's 64 (Ir₆₄), in a periodic cell of 10.84 by 10.84 Å at 120° (1.02 nm²) that is 22.5 Å high.", "dft": "Plane-wave PAW DFT in our DFT code, with a cutoff of 570 eV (around which the plane waves fade out), a 3×3 mesh of k-points shifted from Γ by 0.5 and 0.5 of a step, Gaussian smearing of 0.2 eV and a dipole correction. Each gas is one molecule in a box, at the same cutoff. Structures were converged on r²SCAN+rVV10's own forces, to 0.03 eV/Å unless a doubt says otherwise, by our optimiser, in which a learned potential only chooses the next point. Each energy is then a single point with a search for lower electronic states, magnetic ones included. The values in rev-vdW-DF2 and RPBE are such single points on r²SCAN+rVV10's structures, and not those methods' own minima or saddles. RPBE has no dispersion term, so can put a state that dispersion binds, as it does a large adsorbed molecule, far too high.", "search": "Paths were searched with the potential PET-MAD (PET-MAD-S 1.6, learned from r²SCAN without spin), with D3(BJ) added. From 2 choices of reacting atoms it relaxed 205 poses with the bonds half made, tried to climb from 17 of them to saddles, and drove the bonds from 20 other starts, and found 37 paths, repeats included. The choices were of these sorts: over one Ir atom; with the molecule's H brought to an Ir atom bonded to nine Ir, and its O to an Ir atom bonded to nine Ir. A second learned potential made 129 further searches for saddles and relaxed 200 poses of the adsorbed gas. 3 of the lowest paths were then tried in DFT. The record gives one that runs downhill from the gas if there is one, and otherwise the lowest, preferring those without side reactions. Each saddle has a negative curvature in DFT, and was followed down on both sides. A lower path, or another reaction altogether, may exist. Any barrier between the gas and the path's start wasn't searched for in DFT.", "zero_point_terms": "They are harmonic, from the vibrations of 4 atoms at and around the reacting bonds, with all the others held. Each is for r²SCAN+rVV10's own states, and needn't suit a method whose value is between others.", "warnings": "The optimiser's points go through the program's interface for dynamics, which can warn of a trajectory's energy whenever the search jumps to an unrelated structure. A real change of electronic state at a given structure shows against its single point, and is then listed as a doubt."}, "known_errors": ["This sort of step missed our check against measurements. Against 10 barriers from the gas to the dissociation of H₂, CH₄ and NH₃ on elemental metals, derived from experiments, r²SCAN+rVV10 was off by 0.34 eV on average (55% of their mean size), and too low in 9. Of 24 differences over 0.3 eV between those cases, r²SCAN+rVV10 had the right sign in 24, and was off by 0.26 eV (35%) on average. Most of the references are for a rigid face, where ours relaxes. That of H₂ on Ru is on the way in from the gas, where ours is a later saddle. No precursor was checked.", "In 97 random steps of this kind, searched with one potential, a second search with twice the tries found a path more than 0.1 eV lower, or one with no barrier, in 16, where barriers averaged 0.9 eV. Three slower ones hadn't ended, and neither search can find a mechanism that wasn't among its routes.", "On our structures, mostly of non-metals, VASP's single points repeated 133 of r²SCAN+rVV10's barriers to 0.008 eV on average (1% of their mean size), and 159 reaction energies to 0.012 eV (1%). A finer k-mesh moved such values by under 0.01 eV on average (under 1%), and by 0.17 eV at most.", "Energies are electronic ones, extrapolated to no smearing, with no zero-point, thermal or entropy terms and no spin–orbit coupling. They hold for this slab and coverage, and the slab's size wasn't varied for this case."], "reacting_bonds": {"site_and_mechanism": "over one Ir atom (as the search began, since a pair that it drew together doesn't meet on the path)", "bonds_to_break": ["H66–O65"], "pairs_that_the_search_drew_together": ["H66–Ir52", "O65–Ir52"]}, "outcome": "One saddle was found on the path.", "values": [{"quantity": "barrier", "definition": "The energy of the saddle less that of the path's start.", "eV": {"r²SCAN+rVV10": 0.91, "rev-vdW-DF2": 0.83, "RPBE": 0.9}, "agreement": "The slab's 2 methods with dispersion span 0.08 eV, or 9% of r²SCAN+rVV10's value.", "zero_point_term_to_add_eV": {"r²SCAN+rVV10": -0.19}}, {"quantity": "saddle's energy from the gas", "definition": "The energy of the saddle less that of the reactants apart. It's negative where the saddle lies below the gas's level.", "eV": {"rev-vdW-DF2": 0.35, "RPBE": 0.87}, "zero_point_term_to_add_eV": {"r²SCAN+rVV10": -0.1}}, {"quantity": "reverse barrier", "definition": "The energy of the saddle less that of the path's end.", "eV": {"r²SCAN+rVV10": 0.45, "rev-vdW-DF2": 0.39, "RPBE": 0.42}, "agreement": "The slab's 2 methods with dispersion span 0.06 eV, or 13% of r²SCAN+rVV10's value.", "zero_point_term_to_add_eV": {"r²SCAN+rVV10": -0.04}}, {"quantity": "adsorption energy", "definition": "The energy of the path's start less that of the reactants apart. It's negative where the gas binds, before it reacts. Only places near the reacting sites were searched.", "eV": {"r²SCAN+rVV10": -0.65, "rev-vdW-DF2": -0.48, "RPBE": -0.03}, "agreement": "The slab's 2 methods with dispersion agree on the sign, and span 0.17 eV, or 26% of r²SCAN+rVV10's value.", "zero_point_term_to_add_eV": {"r²SCAN+rVV10": 0.09}}, {"quantity": "reaction energy", "definition": "The energy of the path's end less that of the reactants apart. It's negative where the step releases energy. The product is the minimum in which this path ends, and may not be the lowest.", "eV": {"r²SCAN+rVV10": -0.2, "rev-vdW-DF2": -0.04, "RPBE": 0.46}, "agreement": "The slab's 2 methods with dispersion agree on the sign, and span 0.16 eV, or 80% of r²SCAN+rVV10's value. RPBE, without dispersion, has the opposite sign to r²SCAN+rVV10.", "zero_point_term_to_add_eV": {"r²SCAN+rVV10": -0.05}}, {"quantity": "reaction energy to the lowest product found", "definition": "The same equation's energy, to the lowest product of a separate search over sites and conformers, which a learned potential proposed and DFT relaxed. No path to that product was calculated. This case's series take this value. Its route or site, before it relaxed: with the molecule's H brought to an Ir atom bonded to nine Ir, and its O to an Ir atom bonded to nine Ir. In it O65 is bonded to H67, Ir51 and Ir63; H66 is bonded to Ir52. It's the lower of the two in r²SCAN+rVV10, but in RPBE the product of the plain reaction energy lies lower.", "eV": {"rev-vdW-DF2": -0.1, "RPBE": 0.5}}], "rate_constants": {"about": "log₁₀ of rates in s⁻¹ over one saddle at one site, by harmonic transition-state theory. Each takes its method's energies, and r²SCAN+rVV10's quantum vibrations of the atoms that the zero-point terms cover, with those under 50 cm⁻¹ raised to that. The spread is that of the methods with dispersion. It isn't the whole error, since tunnelling, other paths, anharmonic motion and the other atoms' entropy are left out. None is given where a barrier is too low for the theory, or from a molecule that the method binds by under 3kT. They haven't been checked against measurements, and aren't rates of growth or etching.", "tables": [{"of": "From the gas over the saddle. It's for a free site and an ideal gas at 1 Torr, and holds while adsorbed molecules mostly desorb again. None is given where they would mostly fill the site.", "rates": [{"celsius": 100, "log10_per_second": {"r²SCAN+rVV10": 0.2, "rev-vdW-DF2": -1.1, "RPBE": -8.1}, "spread_in_decades": 1.3}, {"celsius": 200, "log10_per_second": {"r²SCAN+rVV10": 0.6, "rev-vdW-DF2": -0.4, "RPBE": -5.9}, "spread_in_decades": 1.0}, {"celsius": 300, "log10_per_second": {"r²SCAN+rVV10": 0.9, "rev-vdW-DF2": 0.1, "RPBE": -4.5}, "spread_in_decades": 0.8}, {"celsius": 400, "log10_per_second": {"r²SCAN+rVV10": 1.2, "rev-vdW-DF2": 0.5, "RPBE": -3.4}, "spread_in_decades": 0.7}]}, {"of": "From the path's start over the saddle. The molecule can desorb instead, so this doesn't rank gases by how readily they react.", "rates": [{"celsius": 100, "log10_per_second": {"r²SCAN+rVV10": 2.3, "rev-vdW-DF2": 3.2, "RPBE": null}, "spread_in_decades": 0.9}, {"celsius": 200, "log10_per_second": {"r²SCAN+rVV10": 4.3, "rev-vdW-DF2": 5.1, "RPBE": null}, "spread_in_decades": 0.8}, {"celsius": 300, "log10_per_second": {"r²SCAN+rVV10": 5.7, "rev-vdW-DF2": 6.3, "RPBE": null}, "spread_in_decades": 0.6}, {"celsius": 400, "log10_per_second": {"r²SCAN+rVV10": 6.6, "rev-vdW-DF2": 7.2, "RPBE": null}, "spread_in_decades": 0.6}]}, {"of": "Backwards from the path's end over the saddle.", "rates": [{"celsius": 100, "log10_per_second": {"r²SCAN+rVV10": 6.4, "rev-vdW-DF2": 7.2, "RPBE": 6.9}, "spread_in_decades": 0.8}, {"celsius": 200, "log10_per_second": {"r²SCAN+rVV10": 7.5, "rev-vdW-DF2": 8.2, "RPBE": 7.9}, "spread_in_decades": 0.7}, {"celsius": 300, "log10_per_second": {"r²SCAN+rVV10": 8.3, "rev-vdW-DF2": 8.8, "RPBE": 8.6}, "spread_in_decades": 0.5}, {"celsius": 400, "log10_per_second": {"r²SCAN+rVV10": 8.8, "rev-vdW-DF2": 9.3, "RPBE": 9.1}, "spread_in_decades": 0.5}]}]}, "states": {"about": "All of these are r²SCAN+rVV10's, unless a key names another method. An atom's number is its place in the cell, and a bonded neighbour is any atom within about 1.3 times the sum of the covalent radii, which at a saddle can be a mere contact. Energies count from the surface before the step, with any arriving gas far away. An imaginary wavenumber is from DFT's curvature along a direction that the optimiser's model gave, so its size is a lower limit. Stiff vibrations are the harmonic ones above 1300 cm⁻¹, of the atoms around the reacting bonds alone. Where a molecule has no bound empty level, its LUMO is a state of its box. A d band's centre is taken from 10 eV below the Fermi level to 5 eV above. The dipole is the whole cell's, and is positive where its positive end is on top.", "in_order": [{"state": "the surface before the step", "is": "a minimum", "bonded_neighbours_Å": {"Ir52": "9 Ir at 2.68 to 2.71"}, "bader_charges_e": {"Ir52": -0.07}, "work_function_eV": 5.63, "d_band_centres_from_the_fermi_level_eV": {"Ir52": -2.39}, "dipole_e_Å": 0.01}, {"state": "the arriving gas", "is": "a molecule of H₂O", "lengths_Å": {"H66–O65": 0.96}, "stiff_vibrations_per_cm": [1642, 3810, 3912], "bonded_neighbours_Å": {"O65": "H66 0.96, H67 0.96", "H66": "O65 0.96"}, "bader_charges_e": {"O65": -1.14, "H66": 0.57}, "homo_lumo_gap_eV": {"r²SCAN+rVV10": 7.22}}, {"state": "the path's start", "is": "a minimum", "energy_eV": -0.65, "lengths_Å": {"H66–O65": 0.97, "H66–Ir52": 2.65, "O65–Ir52": 2.26}, "stiff_vibrations_per_cm": [1591, 3647, 3742], "bonded_neighbours_Å": {"Ir52": "O65 2.26, 9 Ir at 2.69 to 2.73", "O65": "H66 0.97, H67 0.97, Ir52 2.26", "H66": "O65 0.97"}, "bader_charges_e": {"Ir52": 0.1, "O65": -1.12, "H66": 0.61, "sum over the atoms from the gas": 0.09}, "work_function_eV": 5.01, "dipole_e_Å": 0.36}, {"state": "the saddle", "is": "a saddle", "lengths_Å": {"H66–O65": 1.48, "H66–Ir52": 2.32, "O65–Ir52": 2.06}, "imaginary_wavenumber_per_cm": 959, "stiff_vibrations_per_cm": [3716], "bonded_neighbours_Å": {"Ir52": "O65 2.06, 9 Ir at 2.69 to 2.76", "O65": "H67 0.97, Ir52 2.06", "H66": "Ir63 1.72"}, "bader_charges_e": {"Ir52": 0.24, "O65": -1.0, "H66": 0.22, "sum over the atoms from the gas": -0.21}, "work_function_eV": 5.53, "dipole_e_Å": 0.07, "other_bonds_since_the_reactants": "Ir63–H66 formed"}, {"state": "the path's end", "is": "a minimum", "energy_eV": -0.2, "lengths_Å": {"H66–O65": 2.85, "H66–Ir52": 3.13, "O65–Ir52": 1.96}, "stiff_vibrations_per_cm": [2201, 3732], "bonded_neighbours_Å": {"Ir52": "O65 1.96, 9 Ir at 2.69 to 2.76", "O65": "H67 0.97, Ir52 1.96", "H66": "Ir63 1.59"}, "bader_charges_e": {"O65": -0.98, "H66": -0.05, "sum over the atoms from the gas": -0.46}, "work_function_eV": 5.62, "dipole_e_Å": 0.02, "other_bonds_since_the_reactants": "Ir63–H66 formed"}]}, "structures": {"about": "Positions in Å of the reacting groups and the atoms that hold them, with the vacuum along +z. The slab is periodic in its plane, so two bonded atoms may be printed a cell apart. The minima and saddles are r²SCAN+rVV10's.", "the path's start": "Ir52 1.36 3.91 12.61; Ir63 -0.01 1.55 12.57; O65 1.31 3.91 14.87; H66 0.89 3.06 15.08; H67 0.65 4.59 15.07", "the saddle": "Ir52 1.37 3.93 12.63; Ir63 -0.01 1.57 12.64; O65 1.21 3.51 14.65; H66 0.48 2.35 14.09; H67 0.54 4.11 15.03", "the path's end": "Ir52 1.37 3.93 12.66; Ir63 -0.01 1.55 12.63; O65 1.50 3.97 14.61; H66 0.01 1.57 14.22; H67 0.92 4.67 14.96"}, "run_times": ["search for the step's paths with the learned potential PET-MAD and D3(BJ) (67 atoms): 1,969 s on 16 vCPUs (Intel Xeon).", "first guesses at the step's saddles with the learned potential PET-MAD and D3(BJ) (67 atoms): 187 s on 16 vCPUs (AMD EPYC).", "searches for saddles and their ends with a learned potential, and not DFT, 3 runs (67 atoms): 12 to 60 s each on one shared H100.", "turning groups about their bonds, with no energies: 2 s on 4 vCPUs (AMD EPYC).", "relaxations with a learned potential, and not DFT, 2 runs (67 atoms): 13 to 33 s each on one shared H100.", "checks of the proposed structures with the learned potential PET-MAD and D3(BJ), 2 runs (67 atoms): 22 to 47 s each on 8 vCPUs (AMD EPYC, Intel Xeon).", "r²SCAN+rVV10 relaxation in our DFT code, with the learned potential PET-MAD choosing the steps, 7 runs (64 to 67 atoms): 104 to 624 s each on 16 vCPUs (AMD EPYC, Intel Xeon).", "r²SCAN+rVV10 single point in our DFT code, with a search for lower electronic states, 10 runs (64 to 67 atoms): 464 to 1,761 s each on 16 vCPUs (AMD EPYC, Intel Xeon, Intel Xeon 6975P-C).", "r²SCAN+rVV10 relaxation of a molecule in our DFT code, with the learned potential PET-MAD choosing the steps (3 atoms): 19 s on 8 vCPUs (AMD EPYC).", "r²SCAN+rVV10 single point of a molecule in our DFT code, with a search for lower electronic states (3 atoms): 15 s on 8 vCPUs (AMD EPYC).", "r²SCAN+rVV10 search for saddles and their ends in our DFT code, with the learned potential PET-MAD choosing the steps (67 atoms): 3,744 s on 16 vCPUs (Intel Xeon).", "search for the lowest product with the learned potential PET-MAD and D3(BJ) (67 atoms): 201 s on 16 vCPUs (AMD EPYC).", "rev-vdW-DF2 single point in our DFT code, with a search for lower electronic states, 2 runs (64 to 67 atoms): 271 to 272 s each on 16 vCPUs (AMD EPYC).", "RPBE single point in our DFT code, with a search for lower electronic states, 2 runs (64 to 67 atoms): 401 to 750 s each on 16 vCPUs (AMD EPYC, Intel Xeon).", "rev-vdW-DF2 single point of a molecule in our DFT code, with a search for lower electronic states (3 atoms): 21 s on 8 vCPUs (AMD EPYC).", "RPBE single point of a molecule in our DFT code, with a search for lower electronic states (3 atoms): 11 s on 8 vCPUs (AMD EPYC).", "rev-vdW-DF2 single points on 3 structures in our DFT code, with a search for lower electronic states (67 atoms): 950 s on 16 vCPUs (AMD EPYC).", "RPBE single points on 3 structures in our DFT code, with a search for lower electronic states (67 atoms): 1,205 s on 16 vCPUs (Intel Xeon).", "r²SCAN+rVV10 force constants by finite differences in our DFT code, 4 runs (64 to 67 atoms): 224 to 1,417 s each on 16 vCPUs (AMD EPYC, Intel Xeon).", "r²SCAN+rVV10 force constants by finite differences in our DFT code (3 atoms): 71 s on 8 vCPUs (AMD EPYC)."]}